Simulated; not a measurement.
{"molecule": "TiCl(OH)3", "what": "How chlorotrihydroxotitanium ionises, takes up an electron and breaks into ions, in the gas", "formula": "H3ClO3Ti", "ligands": {"OH": "hydroxo"}, "about": "Each species is calculated as one molecule in vacuum, in its lowest form found. Molecules are chosen to fill series, and some have never been made.", "series": ["The ions of MCl(OH)3, in the gas", "The ions of Ti(OH)3X, in the gas", "The ions of TiClX3, in the gas", "The ions of TiCl₄₋ₙ(OH)ₙ, in the gas", "The ions of TiCl(OH)ₙ, in the gas", "Ions by the loss of Cl from MCl(OH)3, in the gas", "Ions by the loss of X from Ti(OH)3X, in the gas", "Ions by the loss of Cl from TiClX3, in the gas", "Ions by the loss of Cl from TiCl₄₋ₙ(OH)ₙ, in the gas", "Ions by the loss of Cl from TiCl(OH)ₙ, in the gas", "Ions by the loss of OH from MCl(OH)3, in the gas", "Ions by the loss of OH from Ti(OH)3X, in the gas", "Ions by the loss of X from TiClX3, in the gas", "Ions by the loss of OH from TiCl₄₋ₙ(OH)ₙ, in the gas", "Ions by the loss of OH from TiCl(OH)ₙ, in the gas"], "method": {"program": "PySCF 2.15.1, with density fitting. Our own code converges most of its orbitals, by direct minimisation, moves the atoms, and does some of its sums in a faster order.", "structures": "Relaxed in ωB97X-D3(BJ) and def2-TZVP (def2-SVP on C and H past 12 atoms), with core potentials beyond Kr, and with diffuse s and p functions for an anion. Differences of its forces gave the harmonic vibrations. Hirshfeld's charges and spins rest on spherical, spin-restricted Hartree–Fock atoms in their ground configurations, with fractional fillings.", "search": "A neutral's shapes, conformers and spins were searched with the learned potential OrbMol-v2, and then with DFT. Each ion was relaxed in its likely spins, first in def2-SVP, from the neutral's structure, from forms that the potential proposed and, with up to 8 atoms, from stretched and bent ones. It's the lowest form that any start reached, even if its bonds changed. Other isomers weren't searched for, and may lie lower.", "energies": "Differences of single points on those structures, with all electrons and scalar relativity (X2C), in x2c-TZVPPall with diffuse s, p and d functions (on H, x2c-TZVPall with a diffuse s). Each electronic state is the lowest found in ωB97X-D3(BJ), and the other methods start from it. Open shells are unrestricted, and so is a singlet where that was found to lower it. The main method is ωB97M-V, whose VV10 term is added after convergence, and B2GP-PLYP is a double hybrid. Each species has the spin that is lowest in ωB97M-V, unless all three other functionals put another lower. PBE0, and r²SCAN more so, tend to spread a hole or an extra electron too widely, which makes such ions too stable. An anion counts only if it holds its electron, in ωB97M-V and at its own structure, since the energy of one that doesn't depends on the basis.", "CCSD(T)": "On BHandHLYP's determinant of the same state, in x2c-QZVPPall with diffuse s to f functions (on H, x2c-TZVPPall with diffuse s and p). The empty orbitals are cut to the natural ones with fillings over about 10⁻⁴, and MP2 adds the rest. The valence is correlated, with the outer core of groups 1 to 12 and the filled d shell of groups 13 and 14. It isn't extrapolated to a complete basis.", "shared_terms": "Every method's value includes the same spin–orbit shift, from two-component X2C with Boettger's screening, in a split-valence basis, with 30% exact and 70% non-collinear Slater exchange, whose spin part is scaled where a transition metal's spin would otherwise change. In tests that scaling itself lowered a state by up to 0.14 eV (2% of an ionisation energy), and which states had it isn't recorded. The shift can also miss much of a degenerate level's lowering, which matters most in small radicals of heavy metals. Adiabatic values and thresholds are for 0 K, with the same unscaled zero-point energies. Vertical ones have none. An affinity is positive where the anion lies below the neutral.", "neutrals_whose_search_was_refined_in_PBE0-D3(BJ)_in_dft": ["TiCl(OH)3", "Ti(OH)3", "TiCl(OH)2", "OH"]}, "checks_against_measurements": ["On 24 measured vertical ionisation energies of transition metals' compounds (d⁰ and d¹⁰ halides and oxides, metallocenes and two carbonyls), ωB97M-V is off by a mean of 0.22 eV (2.3%), which passes the limit of 5% that was set beforehand, as do its trends. It had no case like this one, so this counts as unchecked.", "On 23 measured adiabatic ionisation energies of transition metals' compounds (small oxides, carbonyls, Cp compounds and three monofluorides), ωB97M-V is off by a mean of 0.22 eV (2.9%), which passes the limit of 5% that was set beforehand, as do its trends. It had no case like this one, so this counts as unchecked.", "On 36 measured adiabatic electron affinities of transition metals' compounds (mostly oxides and carbonyls, with only two halides), ωB97M-V is off by a mean of 0.20 eV (9.8%), which passes the limit of 12% that was set beforehand, as do its trends. It had no case like this one, so this counts as unchecked.", "On 14 measured vertical detachment energies (two thirds of them of metal halides' closed-shell anions), ωB97M-V is off by a mean of 0.13 eV (2.7%), but that is too few to judge. It gave no value for 1 more. Its mean signed error is -2.0%, and its largest is 0.22 eV. Its differences between related molecules are 17% off, and 5 of the 5 that are clearly not zero have the right sign. The other methods' mean errors are PBE0-D3(BJ) 11.1% on 14, r²SCAN-D4 15.0% on 14, B2GP-PLYP-D3(BJ) 5.4% on 14, CCSD(T) 1.2% on 14.", "On 16 measured thresholds of dissociative ionisation (of halomethanes, three hydrides and three carbonyls), ωB97M-V is off by a mean of 0.25 eV (2.1%), which passes the limit of 3% that was set beforehand, as do its trends. It had no case like this one, so this counts as unchecked.", "Vertical affinities and the other thresholds have no check of their own."], "check_of_the_search": "120 of these molecules, of up to 25 atoms, were drawn at random and calculated again from other starts, with twice the search. Of 63 main-group ones, 59 kept their ionisation energies and adiabatic affinity within 0.05 eV (about 0.5% of an ionisation energy), and in 1 a value changed by over 0.2 eV or only one search found the ion. Of 57 with a transition metal, 54 kept their ionisation energies and adiabatic affinity within 0.05 eV (about 0.5% of an ionisation energy), and in none a value changed by over 0.2 eV or only one search found the ion.", "check_in_a_second_code": "Psi4 1.11 repeated ωB97M-V's single points for 56 small molecules drawn at random, from its own first guess and with no search for the electronic state. Of 99 adiabatic ionisation energies and affinities, 88 agree within 0.02 eV (about 0.2% of an ionisation energy, or 1% of an affinity), and 9 differ by over 0.1 eV. In 8 of those Psi4's total energies are the higher, as they would be if it stopped in a higher state. The median difference is 0.3 meV. ", "doubts": ["Some of these results are doubtful; see the notes after them."], "ionisation": {"vertical_ionisation_energy": {"eV": {"ωB97M-V": 11.09, "PBE0-D3(BJ)": 10.84, "r²SCAN-D4": 10.59, "B2GP-PLYP-D3(BJ)": 10.99, "CCSD(T)": 11.07}, "agreement": "They agree on its sign, and span 0.50 eV (5% of ωB97M-V's).", "of_which_eV": {"spin–orbit": -0.03}}, "adiabatic_ionisation_energy": {"eV": {"ωB97M-V": 10.5, "PBE0-D3(BJ)": 10.34, "r²SCAN-D4": 10.28, "B2GP-PLYP-D3(BJ)": 10.49, "CCSD(T)": 10.59}, "agreement": "They agree on its sign, and span 0.31 eV (3% of ωB97M-V's).", "of_which_eV": {"zero-point": 0.0, "spin–orbit": 0.0}}, "the_ion's_relaxation_from_the_neutral's_structure_in_ωB97M-V_eV": -0.61, "the_orbital_that_is_emptied_in_ωB97M-V": {"percent_on": {"Cl 3p": 81, "O 2p": 17}, "rms_radius_Å": 1.6, "without_that_electron_it_is_a": "doublet"}}, "attachment": {"vertical_electron_affinity": {"eV": {"ωB97M-V": 0.19, "PBE0-D3(BJ)": 0.12, "r²SCAN-D4": 0.09, "B2GP-PLYP-D3(BJ)": -0.03, "CCSD(T)": 0.04}, "agreement": "They leave its sign open, as one is within 0.05 eV of zero, and span 0.22 eV (116% of ωB97M-V's).", "of_which_eV": {"spin–orbit": 0.0}}, "adiabatic_electron_affinity": {"eV": {"ωB97M-V": 1.28, "PBE0-D3(BJ)": 1.08, "r²SCAN-D4": 0.74, "B2GP-PLYP-D3(BJ)": 1.03, "CCSD(T)": 1.07}, "agreement": "They agree on its sign, and span 0.54 eV (42% of ωB97M-V's).", "of_which_eV": {"zero-point": 0.02, "spin–orbit": 0.0}}, "anion's_vertical_detachment_energy": {"eV": {"ωB97M-V": 2.09, "PBE0-D3(BJ)": 1.88, "r²SCAN-D4": 1.42, "B2GP-PLYP-D3(BJ)": 1.79, "CCSD(T)": 1.87}, "agreement": "They agree on its sign, and span 0.67 eV (32% of ωB97M-V's).", "of_which_eV": {"spin–orbit": 0.0}}, "the_ion's_relaxation_from_the_neutral's_structure_in_ωB97M-V_eV": -1.07, "the_extra_electron's_orbital_in_the_relaxed_anion_in_ωB97M-V": {"percent_on": {"Ti 3d": 78, "Cl 3p": 5, "beyond the free atoms' filled and partly filled shells": 9}, "rms_radius_Å": 1.2, "without_that_electron_it_is_a": "singlet"}}, "breaking": {"a_threshold_is": "The least energy that an electron has to bring, for two parts at rest in their lowest forms. An ion can appear later than that, since no barrier or rate of breaking is calculated, and attachment happens only at the molecule's resonances, which aren't calculated either. A negative threshold means that the step gives out energy. To break a bond into neutrals or an ion pair, an electron usually has to excite the molecule first, which can take several eV more than the energy given. Only the breaks that are listed were calculated, and another, such as one within a ligand or the loss of H2 or HX, may need less.", "breaks": [{"parts": [{"species": "Ti(OH)3", "name": "trihydroxotitanium", "spins": {"Ti(OH)3": "doublet", "Ti(OH)3⁺": "singlet", "Ti(OH)3⁻": "singlet"}, "in_ωB97M-V_eV": {"adiabatic ionisation energy": 7.46, "adiabatic electron affinity": 0.18}}, {"species": "Cl", "name": "chlorine atom", "spins": {"Cl": "doublet", "Cl⁺": "triplet", "Cl⁻": "singlet"}, "in_ωB97M-V_eV": {"adiabatic ionisation energy": 12.99, "adiabatic electron affinity": 3.59}}], "thresholds": [{"bond dissociation energy at 0 K": "TiCl(OH)3 → Ti(OH)3 + Cl", "eV": {"ωB97M-V": 4.06, "PBE0-D3(BJ)": 4.19, "r²SCAN-D4": 4.5, "B2GP-PLYP-D3(BJ)": 4.25, "CCSD(T)": 4.24}, "agreement": "They agree on its sign, and span 0.44 eV (11% of ωB97M-V's).", "of_which_eV": {"zero-point": -0.07, "spin–orbit": -0.04}}, {"dissociative ionisation": "e⁻ + TiCl(OH)3 → Ti(OH)3⁺ + Cl + 2 e⁻", "eV": {"ωB97M-V": 11.53, "PBE0-D3(BJ)": 11.53, "r²SCAN-D4": 11.63, "B2GP-PLYP-D3(BJ)": 11.54, "CCSD(T)": 11.62}, "agreement": "They agree on its sign, and span 0.10 eV (1% of ωB97M-V's).", "of_which_eV": {"zero-point": -0.02, "spin–orbit": -0.04}, "dissociation_energy_of_TiCl(OH)3⁺_into_these_in_ωB97M-V_eV": 1.03}, {"dissociative ionisation": "e⁻ + TiCl(OH)3 → Ti(OH)3 + Cl⁺ + 2 e⁻", "eV": {"ωB97M-V": 17.05, "PBE0-D3(BJ)": 17.16, "r²SCAN-D4": 17.53, "B2GP-PLYP-D3(BJ)": 17.14, "CCSD(T)": 17.15}, "agreement": "They agree on its sign, and span 0.48 eV (3% of ωB97M-V's).", "of_which_eV": {"zero-point": -0.07, "spin–orbit": -0.01}, "dissociation_energy_of_TiCl(OH)3⁺_into_these_in_ωB97M-V_eV": 6.55}, {"dissociative attachment": "e⁻ + TiCl(OH)3 → Ti(OH)3⁻ + Cl", "eV": {"ωB97M-V": 3.88, "PBE0-D3(BJ)": 4.13, "r²SCAN-D4": 4.38, "B2GP-PLYP-D3(BJ)": 4.07, "CCSD(T)": 3.94}, "agreement": "They agree on its sign, and span 0.50 eV (13% of ωB97M-V's).", "of_which_eV": {"zero-point": -0.15, "spin–orbit": -0.04}, "dissociation_energy_of_TiCl(OH)3⁻_into_these_in_ωB97M-V_eV": 5.17}, {"dissociative attachment": "e⁻ + TiCl(OH)3 → Ti(OH)3 + Cl⁻", "eV": {"ωB97M-V": 0.48, "PBE0-D3(BJ)": 0.67, "r²SCAN-D4": 0.93, "B2GP-PLYP-D3(BJ)": 0.75, "CCSD(T)": 0.72}, "agreement": "They agree on its sign, and span 0.45 eV (94% of ωB97M-V's).", "of_which_eV": {"zero-point": -0.07, "spin–orbit": 0.0}, "dissociation_energy_of_TiCl(OH)3⁻_into_these_in_ωB97M-V_eV": 1.76}, {"ion pair": "e⁻ + TiCl(OH)3 → Ti(OH)3⁺ + Cl⁻ + e⁻", "eV": {"ωB97M-V": 7.94, "PBE0-D3(BJ)": 8.01, "r²SCAN-D4": 8.06, "B2GP-PLYP-D3(BJ)": 8.03, "CCSD(T)": 8.09}, "agreement": "They agree on its sign, and span 0.15 eV (2% of ωB97M-V's).", "of_which_eV": {"zero-point": -0.02, "spin–orbit": 0.0}}]}, {"parts": [{"species": "TiCl(OH)2", "name": "chlorodihydroxotitanium", "spins": {"TiCl(OH)2": "doublet", "TiCl(OH)2⁺": "singlet", "TiCl(OH)2⁻": "triplet"}, "in_ωB97M-V_eV": {"adiabatic ionisation energy": 8.09, "adiabatic electron affinity": 0.67}}, {"species": "OH", "name": "hydroxyl radical", "spins": {"OH": "doublet", "OH⁺": "triplet", "OH⁻": "singlet"}, "in_ωB97M-V_eV": {"adiabatic ionisation energy": 12.98, "adiabatic electron affinity": 1.7}}], "thresholds": [{"bond dissociation energy at 0 K": "TiCl(OH)3 → TiCl(OH)2 + OH", "eV": {"ωB97M-V": 4.28, "PBE0-D3(BJ)": 4.33, "r²SCAN-D4": 4.64, "B2GP-PLYP-D3(BJ)": 4.49, "CCSD(T)": 4.54}, "agreement": "They agree on its sign, and span 0.36 eV (8% of ωB97M-V's).", "of_which_eV": {"zero-point": -0.15, "spin–orbit": 0.0}}, {"dissociative ionisation": "e⁻ + TiCl(OH)3 → TiCl(OH)2⁺ + OH + 2 e⁻", "eV": {"ωB97M-V": 12.37, "PBE0-D3(BJ)": 12.27, "r²SCAN-D4": 12.32, "B2GP-PLYP-D3(BJ)": 12.34, "CCSD(T)": 12.47}, "agreement": "They agree on its sign, and span 0.20 eV (2% of ωB97M-V's).", "of_which_eV": {"zero-point": -0.12, "spin–orbit": 0.0}, "dissociation_energy_of_TiCl(OH)3⁺_into_these_in_ωB97M-V_eV": 1.87}, {"dissociative ionisation": "e⁻ + TiCl(OH)3 → TiCl(OH)2 + OH⁺ + 2 e⁻", "eV": {"ωB97M-V": 17.25, "PBE0-D3(BJ)": 17.28, "r²SCAN-D4": 17.63, "B2GP-PLYP-D3(BJ)": 17.42, "CCSD(T)": 17.46}, "agreement": "They agree on its sign, and span 0.38 eV (2% of ωB97M-V's).", "of_which_eV": {"zero-point": -0.19, "spin–orbit": 0.0}, "dissociation_energy_of_TiCl(OH)3⁺_into_these_in_ωB97M-V_eV": 6.75}, {"dissociative attachment": "e⁻ + TiCl(OH)3 → TiCl(OH)2⁻ + OH", "eV": {"ωB97M-V": 3.6, "PBE0-D3(BJ)": 3.67, "r²SCAN-D4": 4.09, "B2GP-PLYP-D3(BJ)": 3.91, "CCSD(T)": 3.99}, "agreement": "They agree on its sign, and span 0.49 eV (14% of ωB97M-V's).", "of_which_eV": {"zero-point": -0.19, "spin–orbit": 0.0}, "dissociation_energy_of_TiCl(OH)3⁻_into_these_in_ωB97M-V_eV": 4.89}, {"dissociative attachment": "e⁻ + TiCl(OH)3 → TiCl(OH)2 + OH⁻", "eV": {"ωB97M-V": 2.57, "PBE0-D3(BJ)": 2.75, "r²SCAN-D4": 3.02, "B2GP-PLYP-D3(BJ)": 2.75, "CCSD(T)": 2.76}, "agreement": "They agree on its sign, and span 0.45 eV (18% of ωB97M-V's).", "of_which_eV": {"zero-point": -0.15, "spin–orbit": 0.0}, "dissociation_energy_of_TiCl(OH)3⁻_into_these_in_ωB97M-V_eV": 3.85}, {"ion pair": "e⁻ + TiCl(OH)3 → TiCl(OH)2⁺ + OH⁻ + e⁻", "eV": {"ωB97M-V": 10.67, "PBE0-D3(BJ)": 10.69, "r²SCAN-D4": 10.71, "B2GP-PLYP-D3(BJ)": 10.6, "CCSD(T)": 10.69}, "agreement": "They agree on its sign, and span 0.11 eV (1% of ωB97M-V's).", "of_which_eV": {"zero-point": -0.11, "spin–orbit": 0.0}}]}], "notes": ["In ωB97M-V the lowest dissociative ionisation here is e⁻ + TiCl(OH)3 → Ti(OH)3⁺ + Cl + 2 e⁻, at 11.53 eV. It's the lowest in the other methods too.", "In ωB97M-V the lowest dissociative attachment here is e⁻ + TiCl(OH)3 → Ti(OH)3 + Cl⁻, at 0.48 eV. It's the lowest in the other methods too."]}, "structures": [{"species": "TiCl(OH)3", "spin": "singlet", "in_ωB97X-D3(BJ)": {"parts": [{"part": "Ti", "count": 1, "Hirshfeld_charge_e": 0.64}, {"part": "Cl", "count": 1, "distances_Å": {"Ti–Cl": 2.223}, "Hirshfeld_charge_e": -0.21}, {"part": "OH", "count": 3, "distances_Å": {"Ti–O": 1.783}, "Hirshfeld_charge_e": -0.14}], "angles_degrees": {"Cl–Ti–O": [109], "O–Ti–O": [109, 110]}, "zero_point_energy_eV": 1.092, "harmonic_wavenumbers_cm⁻¹": "152 154 166 192 196 252 256 294 427 434 434 480 769 805 805 3930 3930 3936", "atoms_Å": "Ti 0.000 0.000 0.000; Cl 0.588 -0.386 2.109; O -1.768 0.209 -0.094; H -2.474 -0.345 -0.433; O 0.806 1.481 -0.580; H 0.486 2.364 -0.775; O 0.492 -1.381 -1.015; H 1.166 -1.487 -1.689"}}, {"species": "TiCl(OH)3⁺", "spin": "doublet", "⟨S²⟩_in_ωB97M-V": 0.76, "starts_relaxed": {"by the learned potential": 32, "by DFT": 9}, "in_ωB97X-D3(BJ)": {"parts": [{"part": "Ti", "count": 1, "Hirshfeld_charge_e": 0.82, "Hirshfeld_spin": -0.03}, {"part": "Cl", "count": 1, "distances_Å": {"Ti–Cl": 2.297}, "Hirshfeld_charge_e": 0.17, "Hirshfeld_spin": 0.61}, {"part": "OH", "count": 2, "distances_Å": {"Ti–O": 1.717}, "Hirshfeld_charge_e": -0.02, "Hirshfeld_spin": 0.0}, {"part": "OH", "count": 1, "distances_Å": {"Ti–O": 1.86}, "Hirshfeld_charge_e": 0.06, "Hirshfeld_spin": 0.42}], "angles_degrees": {"Cl–Ti–O": [71, 114, 116], "O–Ti–O": [114, 116, 117]}, "zero_point_energy_eV": 1.091, "harmonic_wavenumbers_cm⁻¹": "106 128 131 180 193 230 308 375 428 450 490 579 660 887 932 3785 3856 3877", "atoms_Å": "Ti 0.000 0.000 0.000; Cl 1.049 -1.051 1.753; O -1.708 0.138 0.116; H -2.667 0.223 0.106; O 0.863 1.355 -0.627; H 0.933 2.251 -0.979; O 0.598 -1.666 -0.569; H 1.450 -1.972 -0.919"}}, {"species": "TiCl(OH)3⁻", "spin": "doublet", "⟨S²⟩_in_ωB97M-V": 0.75, "starts_relaxed": {"by the learned potential": 32, "by DFT": 9}, "in_ωB97X-D3(BJ)": {"parts": [{"part": "Ti", "count": 1, "Hirshfeld_charge_e": 0.38, "Hirshfeld_spin": 0.91}, {"part": "Cl", "count": 1, "distances_Å": {"Ti–Cl": 2.393}, "Hirshfeld_charge_e": -0.43, "Hirshfeld_spin": 0.04}, {"part": "OH", "count": 2, "distances_Å": {"Ti–O": 1.889}, "Hirshfeld_charge_e": -0.3, "Hirshfeld_spin": 0.01}, {"part": "OH", "count": 1, "distances_Å": {"Ti–O": 1.922}, "Hirshfeld_charge_e": -0.35, "Hirshfeld_spin": 0.04}], "angles_degrees": {"Cl–Ti–O": [97, 111], "O–Ti–O": [109, 117]}, "zero_point_energy_eV": 1.074, "harmonic_wavenumbers_cm⁻¹": "90 111 145 160 182 230 303 348 439 510 533 603 615 660 687 3865 3920 3921", "atoms_Å": "Ti 0.000 0.000 0.000; Cl 0.738 -0.067 2.275; O -1.886 -0.052 -0.094; H -2.428 0.647 0.273; O 0.611 1.778 -0.397; H 1.040 2.194 0.357; O 0.957 -1.244 -1.050; H 1.903 -1.170 -1.184"}}], "notes_on_the_results": {"doubts": ["ωB97M-V is 0.39 eV from CCSD(T) for e⁻ + TiCl(OH)3 → TiCl(OH)2⁻ + OH, so the main value is unsure.", "CCSD(T) is unsure, since its triples move it by 0.66 eV for e⁻ + TiCl(OH)3 → TiCl(OH)2⁻ + OH (and over 0.6 eV for the anion's vertical detachment energy and 1 more threshold).", "The singlet of TiCl(OH)2⁻ lies too close to its triplet to be sure of its spin."]}, "run_times": ["ωB97X-D3(BJ) relaxations of a neutral species, with its vibrations, and its single points in four functionals and with spin–orbit coupling, and its ions at that structure, its Hartree–Fock orbitals and its dipole in small fields, in PySCF, 5 runs (1 to 8 atoms): 20 to 659 s each on 4 vCPUs (AMD EPYC).", "CCSD(T) in a quadruple-zeta basis, in PySCF, 17 runs (6 to 8 atoms): 57 to 1,688 s each on 16 vCPUs (AMD EPYC, Intel Xeon).", "search over the ions' shapes, conformers and spins, with the learned potential OrbMol-v2, 3 runs (6 to 8 atoms): 49 to 65 s each on 4 vCPUs (AMD EPYC, Intel Xeon).", "ωB97X-D3(BJ) relaxations of a cation, with its vibrations, and its single points in four functionals and with spin–orbit coupling, in PySCF, 5 runs (1 to 8 atoms): 14 to 1,437 s each on 4 vCPUs (AMD EPYC).", "ωB97X-D3(BJ) relaxations of an anion, with its vibrations, and its single points in four functionals and with spin–orbit coupling, in PySCF, 5 runs (1 to 8 atoms): 13 to 1,589 s each on 4 vCPUs (AMD EPYC).", "CCSD(T) in a quadruple-zeta basis, in PySCF, 6 runs (1 to 2 atoms): 6 to 10 s each on 4 vCPUs (AMD EPYC)."]}